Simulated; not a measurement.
{"formula": "Rb2BO2(OH)", "space_group": "Pnma", "property": "electric field gradients and quadrupole couplings", "method": {"name": "r²SCAN", "program": "dft", "known_error": "In our tests on 74 crystals, 83 quadrupole couplings of various elements lay typically 10% from the measured ones, and within 25% four times in five, though small ones can be far off."}, "notes": ["The gradients are for atoms at rest. Vzz is the tensor's principal value of largest size. A coupling is the size of eQVzz/h, for the isotope's tabulated quadrupole moment Q (Stone, IAEA, INDC(NDS)-0833, 2021). A site's number counts its element's sites in the structure's order.", "Our tests had no ²H. Where water or a CH₃, NH₃ or NH₄ group turns, a measured coupling is an average, and can be far smaller.", "The remaining notes are on the crystal's structure and ground state.", "The gap in r²SCAN is typically 20 to 30% too narrow, by our tests."], "structure": {"cell": {"a": 9.387, "b": 4.394, "c": 10.964}, "sites": [["Rb", "4c", 0.0658, 0.25, 0.1167], ["Rb", "4c", 0.166, 0.25, 0.4408], ["H", "4c", 0.4334, 0.25, 0.7702], ["B", "4c", 0.1529, 0.25, 0.7538], ["O", "4c", 0.0227, 0.25, 0.68], ["O", "4c", 0.1394, 0.25, 0.8765], ["O", "4c", 0.276, 0.25, 0.6895]], "relaxed_in": "r²SCAN", "starting_structure": "a guess, made by putting other elements into another crystal's structure, and relaxing or resizing it with learned potentials"}, "values": {"sites": {"Rb1": {"Vzz_1e21_V_per_m2": -5.91, "asymmetry": 0.39, "isotope": "87Rb", "quadrupole_coupling_size_MHz": 19.1, "highest_NQR_line_MHz": 9.78}, "Rb2": {"Vzz_1e21_V_per_m2": 1.81, "asymmetry": 0.09, "isotope": "87Rb", "quadrupole_coupling_size_MHz": 5.84, "highest_NQR_line_MHz": 2.92}, "H": {"Vzz_1e21_V_per_m2": 2.6, "asymmetry": 0.04, "isotope": "2H", "quadrupole_coupling_size_MHz": 0.18, "highest_NQR_line_MHz": 0.137}, "B": {"Vzz_1e21_V_per_m2": 2.48, "asymmetry": 0.72, "Vzz_axis": "along b", "isotope": "11B", "quadrupole_coupling_size_MHz": 2.43, "highest_NQR_line_MHz": 1.32}, "O1": {"Vzz_1e21_V_per_m2": 9.71, "asymmetry": 0.36, "isotope": "17O", "quadrupole_coupling_size_MHz": 6.01, "highest_NQR_line_MHz": 1.76}, "O2": {"Vzz_1e21_V_per_m2": -6.55, "asymmetry": 0.39, "isotope": "17O", "quadrupole_coupling_size_MHz": 4.05, "highest_NQR_line_MHz": 1.18}, "O3": {"Vzz_1e21_V_per_m2": -5.25, "asymmetry": 0.65, "isotope": "17O", "quadrupole_coupling_size_MHz": 3.25, "highest_NQR_line_MHz": 0.912}}}, "ground_state": {"method": "r²SCAN", "program": "dft", "energy_above_hull_meV_per_atom": 0, "magnetic_order": "none"}, "notes_on_the_results": {"notes": ["By Löwdin's projections, B's p orbital along the axis of Vzz holds 0.61 electrons, and the two across it 0.64 each on average. These counts move charge from anions to cations, so they compare only between sites with like neighbours, and to about 0.03 electron. In our tests an imbalance of under 0.2 electron followed the gradient poorly."]}, "run_times": {"this_property": ["r²SCAN single point with electric field gradients (28 atoms, 84 k-points): 17 s on 16 vCPUs (Intel Xeon).", "r²SCAN single point (28 atoms, 84 k-points): 19 s on 16 vCPUs (Intel Xeon).", "Together these used 9.6 vCPU-minutes."]}}